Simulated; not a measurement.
{"formula": "ZrAgAuZn", "space_group": "F-43m", "property": "relaxed structure and formation energy", "method": {"name": "r²SCAN", "program": "our DFT code", "known_error": "On alloys and other crystals with few anions or none in our tests, it missed measured formation enthalpies by 0.05 eV per atom and volumes by 1.5% on average. Its competing phases and elements may have used any of our builds. Put on one zero, their energies agreed within 0.13 meV per atom in nine of ten, but about one magnetic run in fifty ended in another state."}, "notes": ["A learned potential took the relaxation's first steps, and DFT finished it. No distortion of lower symmetry was looked for, except any that an order of spins or orbitals brings, so the crystal may be unstable against one.", "The values with spin–orbit coupling rest on a further run, with no atom moved. All the others leave it out. In our tests on six compounds, our DFT code and VASP differed by 0.01 eV per atom on average in the coupling's effect on the formation energy.", "The hull is built from a list of measured and predicted phases of these elements, in the same method. Most of those were relaxed by a learned potential and then loosely by DFT, which in a few left the potential's cell as it was.", "In our tests the cohesive energies of 22 transition metals missed by 0.4 eV per atom on average, and a compound carries its elements' errors in proportion.", "The states at the Fermi level are averaged over about 0.1 eV.", "The formation energy is relative to ω-Zr (lower in r²SCAN than its usual form), fcc Ag, fcc Au and hcp Zn.", "Our list of phases has no other structure of this formula, so none was compared."], "structure": {"cell": {"a": 6.546}, "sites": [["Zr", "4a", 0, 0, 0], ["Ag", "4b", 0.5, 0.5, 0.5], ["Au", "4c", 0.25, 0.25, 0.25], ["Zn", "4d", 0.75, 0.75, 0.75]], "relaxed_in": "r²SCAN", "before_relaxation": {"source": "a calculated one from the Open Quantum Materials Database", "space_group": "F-43m", "cell": {"a": 6.608}, "sites": [["Zr", "4a", 0, 0, 0], ["Ag", "4b", 0.5, 0.5, 0.5], ["Au", "4c", 0.25, 0.25, 0.25], ["Zn", "4d", 0.75, 0.75, 0.75]]}}, "values": {"formation_energy_eV_per_atom": -0.319, "energy_above_hull_meV_per_atom": 83, "cohesive_energy_eV_per_atom": 3.68, "band_gap_eV": 0.0, "states_at_fermi_level_per_eV_per_atom": 0.39, "unenhanced_sommerfeld_coefficient_mJ_per_K2_per_mol_of_atoms": 0.91, "density_g_per_cm3": 10.93, "volume_Å3_per_atom": 17.53, "magnetic_order": "none", "formation_energy_with_spin_orbit_eV_per_atom": -0.336, "band_gap_with_spin_orbit_eV": 0.0, "states_at_fermi_level_with_spin_orbit_per_eV_per_atom": 0.41, "dimensions_of_bonding": 3, "is_polar": false, "nearest_neighbours_Å": {"Ag–Au": 2.83, "Zr–Au": 2.83, "Zr–Zn": 2.83}, "neighbours": {"Zr": "4 Au at 2.83 Å, 4 Zn at 2.83 Å and 6 Ag at 3.27 Å", "Ag": "4 Au at 2.83 Å, 4 Zn at 2.83 Å and 6 Zr at 3.27 Å", "Au": "4 Ag at 2.83 Å, 4 Zr at 2.83 Å and 6 Zn at 3.27 Å", "Zn": "4 Zr at 2.83 Å, 4 Ag at 2.83 Å and 6 Au at 3.27 Å"}, "lowest_mixture_of_other_formulas": [{"formula": "ZrAuZn", "space_group": "P6_3/mmc", "share_of_atoms": 0.75, "formation_energy_eV_per_atom": -0.536, "structure_is_from": "Alexandria"}, {"formula": "Ag", "share_of_atoms": 0.25}], "energy_above_that_mixture_meV_per_atom": 83}, "notes_on_the_results": {"notes": ["No lower state came from starting with parallel or opposed spins."]}, "run_times": {"relaxation_and_ground_state": ["The learned potential PET-MAD, first guess at the structure, which DFT may not use (4 atoms): 14 s on 4 vCPUs (AMD EPYC).", "Our DFT code, r²SCAN single point, 8 runs: from 3 s (4 atoms, 432 k-points, light settings) to 18 s (8 atoms, 256 k-points, spin-polarised, light settings) on 4 vCPUs, summing to 58 s.", "Our DFT code, r²SCAN relaxation, 2 runs (4 atoms, 4 steps): 9 s (8×8×8 k-mesh) and 11 s (15×15×15 k-mesh) on 4 vCPUs.", "Our DFT code, r²SCAN single point with band energies (4 atoms, 9×9×9 k-mesh, bands at 108 k-points): 5 s on 4 vCPUs (AMD EPYC).", "Our DFT code, r²SCAN single point with density of states (4 atoms, 2,000 k-points): 10 s on 4 vCPUs (Intel Xeon).", "Our DFT code, r²SCAN+SOC single point with density of states (4 atoms, 2,000 k-points): 9 s on 16 vCPUs (AMD EPYC).", "Together these used 9.5 vCPU-minutes."]}}